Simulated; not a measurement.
{"material": "A free film of antipolar orthorhombic (Pbca) HfO2 with (100) faces, 6 layers of cations thick, at its crystal's own lattice, with 1 × (HCl taken up) on each face of the cell", "series": ["A free film of antipolar orthorhombic (Pbca) HfO2 with (100) faces, 6 layers of cations thick, at its crystal's own lattice, with both faces ended alike. What changes is the ending.", "A free film of HfO2 with faces that come from the fluorite cube's {100}, 6 layers of cations thick, at its crystal's own lattice, with 1 × (HCl taken up) on each face of the cell. What changes is the phase and its face.", "A free film of a compound in the phase antipolar orthorhombic (Pbca) with (100) faces, 6 layers of cations thick, at its crystal's own lattice, with 1 × (HCl taken up) on each face of the cell. What changes is the compound.", "A free film of antipolar orthorhombic (Pbca) HfO2 with (100) faces, 6 layers of cations thick, at its crystal's own lattice, with n × (HCl taken up) on each face of the cell. What changes is the number n."], "method": "Plane-wave PAW DFT in VASP 6.6.1, with static nuclei and a 600 eV cutoff, on a neutral periodic film of Hf12O24Cl2H2 with 14 Å of vacuum and a dipole correction. It was cut from the crystal's r²SCAN+rVV10 structure (indexed on a cell of 9.976, 5.215 and 5.042 Å at 90.0°, 90.0° and 90.0°), with a face of 5.042 × 5.215 Å at 90.0°. Energies are on a 2×2 k-mesh that is shifted off Γ. Levels are on a 2×2 one with Γ, which can miss a band's edge, and so are HSE06's energies, as differences from r²SCAN+rVV10's. One-shot HSE06 is HSE06's energy and levels on r²SCAN+rVV10's orbitals, without self-consistency. There is no vibrational energy, substrate or electrode. The learned potential PET-MAD, with an electrostatic term of ours, relaxed 894 arrangements of a face on 3 cuts of the crystal, with the inside held, and then 78 whole films. It also relaxed 2 starts made from the forms that like films take at another thickness or strain, in a smaller cell or in a like compound. With steps from PET-MAD, r²SCAN+rVV10 relaxed 5 structures, and this is the lowest that keeps the phase. The others ended +0.00, +0.03, +0.05 and +0.06 eV from it. No larger cell was searched, and no other phase unless this film or a like one fell into it. Every atom was free, with no symmetry. The other functionals' values are single points on that structure and on its crystal's. By our own marks, a film keeps its phase if at most a twentieth of its middle layers' bonds break, as few are new, and as vectors they lie within 0.35 Å of the crystal's on average. A bond that moves by over 1.2 Å counts as broken.", "known_errors": ["We have no measured energy for this sort of ending.", "The crystals' ionisation energies in HSE06, one-shot or self-consistent, against 9 from photoemission on oxides and GaN: 7% off on average (our mark is 10%), and 3 are too large in size; the changes between them are 71% off (mark 50%), and 24 of 27 go the right way. This missed our marks.", "A search with twice the effort, from another seed, found a lower form, by over 0.02 J/m², in 3 of 34 films with an ending or moved ions that keep their phase. The largest gain was 0.09 J/m², or 8% of their mean surface energy.", "The records give the forms so found, but a film with no such start may have missed as much.", "With hydrogen on the faces, the levels depend on which of several nearly tied arrangements is lowest. In 33 of our first 94 watered films with several forms, those within 0.1 eV of each other differed by over 0.5 eV in the vacuum's step, and by up to 1.9 eV, or 30% of an ionisation energy.", "In PBEsol, Quantum ESPRESSO's energies for each area differ from VASP's by 1.1% on average, in 82 of our bare films.", "On average over the 348 of our bare HfO2 films that had both, one-shot HSE06 differs from self-consistent HSE06 by 0.3% in the energy for each area, +0.05 eV (+0.6%) in the ionisation energy and +0.13 eV (+2.5%) in the gap.", "Another code, our DFT code, with its own PAW files, puts the polar, antipolar and tetragonal crystals' r²SCAN+rVV10 energies over the monoclinic's within 2.1 meV per cation of VASP's, and within 3.5%."], "doubts": ["It was cut through a plane of cations, which left at least one face grooved or stepped, with its outer plane only partly filled. Its layers here are equal groups of cations in order of their heights as cut, and one may span two planes.", "Some of these results are doubtful; see the notes after them."], "thickness_at_the_crystal's_density_nm": 1.5, "r²SCAN+rVV10_phase": "Of the 53 bonds that its middle has as cut, it has broken 0, and it has made 0 new. As vectors they lie 0.02 Å from the crystal's. The coordination there is 6.9. So it keeps its phase.", "energies": {"about": "The film's energy over that of its crystal and the gases, for the area of its two faces, so it's their mean. The cell takes up 2 HCl, as free molecules at 0 K.", "surface_energy_J_per_m2": {"r²SCAN+rVV10": 0.987, "r²SCAN": 0.793, "PBEsol": 0.705, "LDA": 0.774, "one-shot HSE06": 0.665, "HSE06": 0.655, "spread_as_percent_of_the_main_value": 34}, "the_compound's_usual_phase": "monoclinic (P2₁/c)", "the_film's_energy_over_that_phase's_crystal_and_the_gases_meV_per_cation": {"r²SCAN+rVV10": 293.8, "r²SCAN": 261.1, "PBEsol": 235.2, "LDA": 240.6, "one-shot HSE06": 238.7, "HSE06": 236.9}, "its_own_crystal's_part_of_that_meV_per_cation": {"r²SCAN+rVV10": 24.0, "r²SCAN": 44.1, "PBEsol": 42.3, "LDA": 28.9, "one-shot HSE06": 56.9, "HSE06": 57.8}, "coverage": "3.80 × (HCl taken up) per nm²", "energy_of_the_change_from_the_bare_film_eV": {"for": "each (HCl taken up)", "r²SCAN+rVV10": -2.272, "r²SCAN": -2.165, "PBEsol": -2.04, "LDA": -2.288, "one-shot HSE06": -2.122, "HSE06": -2.127, "methods_agree_on_the_sign": "yes"}}, "r²SCAN+rVV10_stress": {"about": "The film's stress beyond its crystal's, as the mean of its two faces. It's positive where a face would shrink, and x is along the cell's first axis.", "surface_stress_N_per_m": {"xx": -3.29, "yy": -0.67, "xy": -0.66}}, "levels_eV": {"the_top's_vacuum_over_the_bottom's": {"r²SCAN+rVV10": -1.03, "r²SCAN": -1.03, "PBEsol": -0.94, "LDA": -0.93, "HSE06": -1.09}, "about_the_edges": "Against the vacuum beside each face. The film's own edges are its last filled and first empty levels, wherever in the film they lie. The crystal's edges are those of the bulk, placed by the mean potential at the middle layers' cations, so they leave out surface states and confinement.", "the_film's_own_edges": {"r²SCAN+rVV10": {"top": {"ionisation_energy": 7.48, "electron_affinity": 2.91}, "bottom": {"ionisation_energy": 8.51, "electron_affinity": 3.94}, "gap": 4.57}, "one-shot HSE06": {"top": {"ionisation_energy": 8.22, "electron_affinity": 2.41}, "bottom": {"ionisation_energy": 9.25, "electron_affinity": 3.44}, "gap": 5.81}, "HSE06": {"top": {"ionisation_energy": 8.18, "electron_affinity": 2.48}, "bottom": {"ionisation_energy": 9.27, "electron_affinity": 3.57}, "gap": 5.7}}, "the_crystal's_edges": {"r²SCAN+rVV10": {"top": {"ionisation_energy": 7.9, "electron_affinity": 2.98}, "bottom": {"ionisation_energy": 8.93, "electron_affinity": 4.01}, "gap": 4.92}, "one-shot HSE06": {"top": {"ionisation_energy": 8.66, "electron_affinity": 2.48}, "bottom": {"ionisation_energy": 9.69, "electron_affinity": 3.51}, "gap": 6.18}, "HSE06": {"top": {"ionisation_energy": 8.63, "electron_affinity": 2.54}, "bottom": {"ionisation_energy": 9.72, "electron_affinity": 3.63}, "gap": 6.09}}, "change_in_the_crystal's_ionisation_energy_from_the_bare_film_as_the_faces'_mean": {"r²SCAN+rVV10": 0.43, "one-shot HSE06": 0.43, "HSE06": 0.44, "methods_agree_on_the_sign": "yes"}}, "r²SCAN+rVV10_structure": {"about": "Coordinations are Hoppe's effective ones, with their weighted bond lengths. An anion's charge is Bader's, with its hydrogens'. A face's anions are those down to 1.2 Å under its outer layer of cations.", "space_group_within_0.05_A": "P1", "its_cut_leaves_two_like_faces": false, "the_crystal": {"coordination": 6.9, "bond_A": 2.132, "bader_charge_e": 2.66, "anions": ["8 O on 3 cations at 2.10 Å, -1.32 e", "8 O on 4 cations at 2.17 Å, -1.34 e"]}, "layers_of_cations_from_the_top": {"coordination": [5.8, 6.8, 6.9, 6.8, 6.9, 5.8], "bond_A": [2.112, 2.126, 2.135, 2.133, 2.134, 2.109], "bader_charge_e": [2.58, 2.66, 2.66, 2.66, 2.66, 2.57]}, "each_face's_anions_and_any_foreign_ones_inside": {"top": ["1 Cl on 1 cation at 2.35 Å, -0.66 e", "3 O on 3 cations at 2.08 Å, -1.27 e", "1 OH on 3 cations at 2.24 Å, -0.68 e"], "bottom": ["1 Cl on 1 cation at 2.33 Å, -0.64 e", "1 O on 2 cations at 1.99 Å, -1.24 e", "2 O on 3 cations at 2.06 Å, -1.28 e", "1 OH on 2 cations at 2.12 Å, -0.66 e"]}, "cell_A": [[5.042, 0.0, 0.0], [0.0, 5.215, 0.0], [0.0, 0.0, 32.8]], "fractional_positions": {"Cl": "0.7096 0.1753 0.7871; 0.6653 0.8966 0.2129", "Hf": "0.7449 0.0482 0.7185; 0.7427 0.5297 0.6570; 0.2553 0.9758 0.6564; 0.7565 0.0354 0.5753; 0.2551 0.4683 0.5747; 0.7658 0.5362 0.5048; 0.2665 0.9670 0.5047; 0.7667 0.0377 0.4227; 0.2669 0.4667 0.4227; 0.2566 0.9701 0.3527; 0.7583 0.5426 0.3511; 0.6553 0.9932 0.2824", "H": "0.1392 0.6346 0.7153; 0.0531 0.3123 0.2941", "O": "0.0068 0.7389 0.7018; 0.5098 0.7795 0.6967; 0.9994 0.2463 0.6853; 0.5021 0.2561 0.6848; 0.8804 0.8739 0.6293; 0.3804 0.6298 0.6272; 0.8809 0.3749 0.6038; 0.3838 0.1284 0.6035; 0.0134 0.7634 0.5471; 0.5135 0.7407 0.5466; 0.5091 0.2623 0.5330; 0.0081 0.2391 0.5328; 0.1396 0.6263 0.4761; 0.6389 0.8757 0.4757; 0.6386 0.3749 0.4519; 0.1394 0.1259 0.4512; 0.0080 0.7419 0.3944; 0.5101 0.7561 0.3941; 0.5181 0.2423 0.3809; 0.0151 0.2664 0.3801; 0.9375 0.8412 0.3198; 0.4657 0.7120 0.3166; 0.3512 0.1821 0.3027; 0.8573 0.3319 0.2973"}}, "notes_on_the_results": {"doubts": ["It lies on another cut of the crystal than the one that breaks the fewest bonds, on which it ended higher or left its phase. Like films may lie on either cut, and a difference between them can be mainly due to that.", "The bare film that its change counts from lies on another cut of the crystal, so that change includes rearranging the film from one cut to the other.", "The bare film that its change counts from is only metastable, 0.37 J/m² over one that has left the phase, in r²SCAN+rVV10."]}, "run_times": ["a crystal's r²SCAN+rVV10 relaxation in VASP, with steps from PET-MAD, 2 runs (12 to 24 atoms): 473 to 482 s each on 16 vCPUs (AMD EPYC).", "a search of the faces with the learned potential PET-MAD, 8 runs (36 to 40 atoms): 126 to 278 s each on 16 vCPUs (AMD EPYC, Intel Xeon).", "a film's r²SCAN+rVV10 relaxation in VASP, with steps from PET-MAD, 12 runs (36 to 40 atoms): 342 to 1,116 s each on 16 vCPUs (AMD EPYC, Intel Xeon).", "relaxations with the learned potential PET-MAD, 11 runs (36 to 40 atoms): 15 to 121 s each on 8 vCPUs (AMD EPYC, Intel Xeon).", "a film's single points in VASP, in r²SCAN+rVV10, r²SCAN, PBEsol and the LDA, with Bader's charges by critic2, 2 runs (36 to 40 atoms): 494 to 577 s each on 16 vCPUs (AMD EPYC).", "a film's one-shot HSE06 single point in VASP, after one in r²SCAN+rVV10, 2 runs (36 to 40 atoms): 306 to 323 s each on 16 vCPUs (AMD EPYC, Intel Xeon).", "a film's HSE06 single point in VASP, after one in r²SCAN+rVV10, 2 runs (36 to 40 atoms): 1,150 to 2,392 s each on 32 vCPUs (AMD EPYC, Intel Xeon).", "a crystal's single points in VASP, in r²SCAN+rVV10, r²SCAN, PBEsol and the LDA, with Bader's charges by critic2 (24 atoms): 301 s on 8 vCPUs (AMD EPYC).", "a crystal's one-shot HSE06 single point in VASP, after one in r²SCAN+rVV10, 2 runs (24 atoms): 127 to 238 s each on 16 vCPUs (AMD EPYC, Intel Xeon).", "a crystal's HSE06 single point in VASP, after one in r²SCAN+rVV10, 3 runs (12 to 24 atoms): 583 to 3,796 s each on 32 vCPUs (AMD EPYC).", "a crystal's single points in VASP, in r²SCAN+rVV10, r²SCAN, PBEsol and the LDA, with Bader's charges by critic2, 2 runs (12 to 24 atoms): 176 to 325 s each on 16 vCPUs (AMD EPYC).", "a crystal's one-shot HSE06 single point in VASP, after one in r²SCAN+rVV10 (12 atoms): 135 s on 8 vCPUs (AMD EPYC).", "a molecule's r²SCAN+rVV10 relaxation in VASP, and its single points in the other functionals (2 atoms): 239 s on 16 vCPUs (AMD EPYC)."]}